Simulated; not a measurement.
{"formula": "SnO2", "space_group": "P4_2/mnm", "property": "a dopant's or impurity's charge states, levels and formation energy", "of": {"defect": "Gd on Sn's site"}, "series": ["Guests on Sn's site in SnO2 (P4_2/mnm)", "Gd on Sn's site in different crystals"], "results": {"r²SCAN": {"method": {"name": "r²SCAN supercell at one k-point, searched from several starting structures in PBEsol, corrected for its size, and set against HSE06's band edges, with the energies of the states that are stable or nearly so from a larger supercell of 144 atoms, with the 4f electrons of Gd held in the core, as many as Gd³⁺ has", "program": "VASP 6.6.1 for the supercells and the alignment of the band edges, and our DFT code for the host's permittivities, gap in HSE06 and competing phases, with our own scripts for the search, the relaxations and the size correction", "known_error": "As it's run here, 23 levels of single acceptors were 0.20 eV from measured ones on average, or 48% of their mean depth, and mostly too deep. It gave no value for 1 more, which may be the harder ones. The tests of the method as it's run here weren't blind: the calculation, and our rules for which values count, were refined after results on those cases had been seen, though nothing was fitted to them. With earlier builds and no larger supercell, a blind test missed our pass mark on 15 acceptors, whose depths were 0.20 eV from measured ones on average (75% of the mean depth), and mostly too large. Any level at which the 4f shell of Gd gains or loses an electron is missing, and so is any charge that needs one. Localised holes have come out as much as 0.8 eV too deep, which for Zn in Ga₂O₃ was 108% of the measured depth. Formation energies were checked only for 8 interstitial 3d metals in Si, and were 0.43 eV (16%) from measured ones on average, and mostly too low.", "formation_energies": "They are VASP's, all raised by 0.34 eV, which is our DFT code's difference from it on single points at a charge of −1, each with its own elements. That is because VASP's PAW files here are lighter. The codes' difference can change with the guest's valence and bonds, so at another charge most of that shift may not apply."}, "values": {"host_band_gap_in_HSE06_eV": 2.85, "stable_charges": [0, -1], "further_charges_may_be_stable": true, "transition_levels": [{"charges": "0/-1", "rests_on": "the carrier's orbital in the distorted cell without it, which avoids self-interaction", "above_valence_band_eV": 0.89, "below_conduction_band_eV": 1.97, "kind": "hole localised at the defect"}], "formation_energy_with_fermi_level_at_valence_band_top_eV": {"+1": 3.46, "0": 3.29, "-1": 4.18}, "formation_energy_with_fermi_level_in_mid_gap_eV": 2.75, "growth_for_these_energies": {"favours_the_defect": "most", "chemical_potentials_from_elements_at_0_K_eV": {"Gd": -8.25, "Sn": -3.41}, "in_equilibrium_with": ["O₂ gas at 1000 K and 1 bar", "solid Gd₂Sn₂O₇ from the Materials Project"]}, "unpaired_electrons_outside_4f_shells": {"0": 1, "-1": 0}, "capture_of_a_carrier": {"charge_before": 0, "captures": "electron", "zero_phonon_line_eV": 1.97, "relaxation_energy_eV": 1.06, "mean_phonon_energy_meV": 49, "huang_rhys_factor": 21.8, "classical_barrier_to_nonradiative_capture_eV": 0.19, "emission_peak_if_radiative_eV": 0.9, "emission_width_at_300_K_eV": 0.63}}, "bader_charges": {"method": "Bader's partition of r²SCAN's density in our DFT code, on VASP's structures and spins, in units of e. They are usually much smaller than formal charges.", "by_the_cell's_charge": {"−1": {"guest": 2.24, "atom_that_it_replaces": 2.63, "nearest_neighbours": [{"element": "O", "count": 6, "mean_charge": -1.35, "in_the_perfect_crystal": -1.31}]}}}, "second_code": {"method": "Our DFT code repeated the stable states in r²SCAN as single points on VASP's structures and spins, with its own PAW files and its own energies of the elements. It then searched each for a lower electronic state, with the spin free and the atoms held. The structures, the band edges, any change in a larger supercell and any hydrogen-like estimate are taken from the first calculation, so those aren't checked. For a localised carrier only the closed shell at its structure was repeated, since its energy is taken from that.", "levels_above_valence_band": {"(0/−1)": {"VASP_eV": 0.89, "dft_eV": 0.85, "difference_as_percent_of_the_gap": -1.1}}, "formation_energy_from_the_elements_in_mid_gap": {"VASP_eV": -2.42, "dft_eV": -2.08, "difference_as_percent": 14.0}, "search_by_charge": {"−1": "It found no state more than 0.05 eV lower."}}}, "HSE06": {"method": {"name": "HSE06 supercell at one k-point, with the atoms relaxed from where r²SCAN left them after a search in PBEsol, and corrected for its size, with r²SCAN's changes of energy in a larger supercell of 144 atoms, with the 4f electrons of Gd held in the core, as many as Gd³⁺ has", "program": "Our DFT code, after the semilocal runs in VASP 6.6.1, with our own scripts for the search, the relaxations and the size correction", "known_error": "As it's run here, 22 levels of single acceptors were 0.12 eV from measured ones on average, or 29% of their mean depth. It gave no value for 2 more, which may be the harder ones. The tests of the method as it's run here weren't blind: the calculation, and our rules for which values count, were refined after results on those cases had been seen, though nothing was fitted to them. Any level at which the 4f shell of Gd gains or loses an electron is missing, and so is any charge that needs one. It usually binds a localised hole less deeply than the study in r²SCAN does."}, "values": {"host_band_gap_eV": 2.86, "stable_charges": [1, 0, -1], "further_charges_may_be_stable": true, "transition_levels": [{"charges": "+1/0", "above_valence_band_eV": 0.25, "below_conduction_band_eV": 2.61}, {"charges": "0/-1", "above_valence_band_eV": 0.53, "below_conduction_band_eV": 2.34}], "capture_of_a_carrier": {"charge_before": 0, "captures": "electron", "zero_phonon_line_eV": 2.34, "relaxation_energy_eV": 1.23, "mean_phonon_energy_meV": 47, "huang_rhys_factor": 26.4, "classical_barrier_to_nonradiative_capture_eV": 0.25, "emission_peak_if_radiative_eV": 1.11, "emission_width_at_300_K_eV": 0.67}}}, "DD-RSH-CAM": {"method": {"name": "DD-RSH-CAM supercell at one k-point, with the atoms relaxed from where r²SCAN left them after a search in PBEsol, and from its own state with a further hole, and corrected for its size, with r²SCAN's changes of energy in a larger supercell of 144 atoms, with the 4f electrons of Gd held in the core, as many as Gd³⁺ has", "program": "Our DFT code, after the semilocal runs in VASP 6.6.1, with our own scripts for the search, the relaxations and the size correction", "known_error": "As it's run here, 20 levels of single acceptors were 0.53 eV from measured ones on average, or 122% of their mean depth, and mostly too deep. We count that as a miss. It gave no value for 4 more, which may be the harder ones. The tests of the method as it's run here weren't blind: the calculation, and our rules for which values count, were refined after results on those cases had been seen, though nothing was fitted to them. Any level at which the 4f shell of Gd gains or loses an electron is missing, and so is any charge that needs one. Localised holes have come out over 1 eV too deep, which for Li in MgO is over 150% of the measured depth."}, "values": {"host_band_gap_eV": 4.14, "stable_charges": [1, 0, -1], "further_charges_may_be_stable": true, "transition_levels": [{"charges": "+1/0", "above_valence_band_eV": 1.5, "below_conduction_band_eV": 2.64}, {"charges": "0/-1", "above_valence_band_eV": 1.78, "below_conduction_band_eV": 2.36}], "capture_of_a_carrier": {"charge_before": 0, "captures": "electron", "zero_phonon_line_eV": 2.36, "relaxation_energy_eV": 1.36, "mean_phonon_energy_meV": 46, "huang_rhys_factor": 29.3, "classical_barrier_to_nonradiative_capture_eV": 0.19, "emission_peak_if_radiative_eV": 1.0, "emission_width_at_300_K_eV": 0.7}}}}, "agreement": "The functionals r²SCAN, HSE06 and DD-RSH-CAM agree that this defect can turn negative (an acceptor level), but not on whether it can also turn positive (a donor level): in r²SCAN it is stable at a charge of 0 and −1; in HSE06 and DD-RSH-CAM at +1, 0 and −1. A level counts here however deep it is, and needn't dope the crystal. Further charges may be stable in each. Of the levels that can be compared, (+1/0) differs most: HSE06 and DD-RSH-CAM put it 9% and 36% of the way up their gaps, and differ by 27% of the gap. These results aren't independent: the hybrids start from r²SCAN's structures and spins, from each other's, or from their own with a further hole, and try no other charge, and r²SCAN takes HSE06's band edges. At a charge of +1 their spins differ, with a net moment of 0 μB in r²SCAN, 0 μB in HSE06 and 2 μB in DD-RSH-CAM.", "formation_energy_from_the_elements_in_mid_gap": {"about": "The guest comes from its element at 0 K, and any atom that it replaces returns to its own, so no compound limits their chemical potentials. The Fermi level is in the middle of HSE06's gap, and each method has its own lowest charge there. The elements have r²SCAN's structures and magnetic orders in each method, but for weak moments and moves worth under 0.05 eV, and any change that r²SCAN found in a larger supercell is added in each, unless the notes on HSE06 say otherwise. Unless it's noted otherwise, the r²SCAN and rev-vdW-DF2 values are VASP's, shifted by our DFT code's difference from it on single points in r²SCAN. The HSE06 value comes from the same code and supercells as its levels, with no dispersion forces. The rev-vdW-DF2 value comes from single points in VASP on r²SCAN's structures and spins, at each charge within 0.5 eV of the lowest in r²SCAN. HSE06's and rev-vdW-DF2's formation energies haven't been checked against measurements. The shift of VASP's values is 0.34 eV upwards. The 4f electrons of Gd are held in the core, in the metal too, which may move all these values alike by some tenths of an eV.", "r²SCAN": {"program": "VASP, shifted towards our DFT code", "charge": -1, "energy_eV": -2.08}, "HSE06": {"program": "our DFT code", "charge": -1, "energy_eV": -2.32, "by_charge_with_fermi_level_at_valence_band_top_eV": {"+1": -1.66, "0": -1.42, "−1": -0.89}}, "rev-vdW-DF2": {"program": "VASP, shifted towards our DFT code", "charge": -1, "energy_eV": -1.84}, "agreement": {"on_the_sign": "they agree", "spread_eV": 0.48, "spread_as_percent_of_the_mean_size": 23}}, "explaining_quantities": {"about": "These are for the first supercell, and the charges that came out stable, except those whose energy is only an estimate. Each functional relaxes from the last one's structure, and stops once it's predicted to gain under 8 meV more (16 in r²SCAN, after its first step), so distances may be a few hundredths of an Å off its own minimum, or still the last one's. One k-point can split bonds that should be equal, by as much as 6% for a soft centre in a narrow gap, and so a splitting of that size doesn't show a real distortion. A guest's move off its site may be false too. Orbitals are Kohn–Sham ones at the supercell's one k-point, which misses the band edges, and count from that functional's own valence-band top with no correction for the cell's charge, so they aren't transition levels. The nearest atoms needn't all be bonded.", "host_band_edges_on_r²SCAN's_structure_with_the_mean_potentials_aligned": {"r²SCAN": {"valence_band_top_eV": 0.0, "conduction_band_bottom_eV": 1.8}, "HSE06": {"valence_band_top_eV": -0.92, "conduction_band_bottom_eV": 1.93}}, "host_static_permittivity_in_r²SCAN_principal_values": [9.6, 12.0, 12.0], "r²SCAN": {"moments_and_shares": "within VASP's atomic spheres", "nearest_atoms_of_the_replaced_atom_Å": {"O": [2.06, 2.06, 2.07, 2.07, 2.07, 2.07]}, "by_charge": {"0": {"nearest_atoms_Å": {"O": [2.14, 2.19, 2.19, 2.19, 2.26, 2.42]}, "guest_off_its_site_Å": 0.23, "largest_move_of_a_host_atom_Å": 0.25, "percent_of_the_trapped_carrier_on_the_guest": 1}, "-1": {"nearest_atoms_Å": {"O": [2.2, 2.2, 2.24, 2.24, 2.24, 2.24]}, "guest_off_its_site_Å": 0.01, "largest_move_of_a_host_atom_Å": 0.18, "the_cell's_moment_μB": 0, "highest_filled_orbital": {"eV": -0.06, "percent_on_the_guest": 0}, "lowest_empty_orbital": {"eV": 2.98, "percent_on_the_guest": 1}}}}, "HSE06": {"moments_and_shares": "Hirshfeld's and Voronoi's, in our DFT code", "nearest_atoms_of_the_replaced_atom_Å": {"O": [2.06, 2.06, 2.06, 2.06, 2.06, 2.06]}, "by_charge": {"+1": {"nearest_atoms_Å": {"O": [2.12, 2.13, 2.18, 2.26, 2.35, 2.42]}, "guest_off_its_site_Å": 0.5, "largest_move_of_a_host_atom_Å": 1.12, "the_cell's_moment_μB": 0, "highest_filled_orbital": {"eV": -0.12, "percent_on_the_guest": 0}, "lowest_empty_orbital": {"eV": 3.81, "percent_on_the_guest": 0}}, "0": {"nearest_atoms_Å": {"O": [2.15, 2.2, 2.21, 2.21, 2.28, 2.42]}, "guest_off_its_site_Å": 0.24, "largest_move_of_a_host_atom_Å": 0.27, "the_cell's_moment_μB": 1, "moment_on_the_guest_μB": 0.01, "highest_filled_orbital": {"eV": -0.13, "percent_on_the_guest": 0}, "lowest_empty_orbital": {"eV": 1.42, "percent_on_the_guest": 1}}, "-1": {"nearest_atoms_Å": {"O": [2.22, 2.22, 2.25, 2.25, 2.25, 2.25]}, "guest_off_its_site_Å": 0.0, "largest_move_of_a_host_atom_Å": 0.19, "the_cell's_moment_μB": 0, "highest_filled_orbital": {"eV": -0.1, "percent_on_the_guest": 0}, "lowest_empty_orbital": {"eV": 4.07, "percent_on_the_guest": 0}}}}, "DD-RSH-CAM": {"moments_and_shares": "Hirshfeld's and Voronoi's, in our DFT code", "nearest_atoms_of_the_replaced_atom_Å": {"O": [2.06, 2.06, 2.06, 2.06, 2.07, 2.07]}, "by_charge": {"+1": {"nearest_atoms_Å": {"O": [2.13, 2.14, 2.22, 2.22, 2.45, 2.45]}, "guest_off_its_site_Å": 0.4, "largest_move_of_a_host_atom_Å": 0.3, "the_cell's_moment_μB": 2, "moment_on_the_guest_μB": 0.01, "highest_filled_orbital": {"eV": -0.15, "percent_on_the_guest": 0}, "lowest_empty_orbital": {"eV": 3.75, "percent_on_the_guest": 1}}, "0": {"nearest_atoms_Å": {"O": [2.16, 2.22, 2.23, 2.23, 2.29, 2.44]}, "guest_off_its_site_Å": 0.23, "largest_move_of_a_host_atom_Å": 0.28, "the_cell's_moment_μB": 1, "moment_on_the_guest_μB": 0.01, "highest_filled_orbital": {"eV": -0.11, "percent_on_the_guest": 0}, "lowest_empty_orbital": {"eV": 3.74, "percent_on_the_guest": 1}}, "-1": {"nearest_atoms_Å": {"O": [2.23, 2.23, 2.25, 2.26, 2.26, 2.26]}, "guest_off_its_site_Å": 0.0, "largest_move_of_a_host_atom_Å": 0.2, "the_cell's_moment_μB": 0, "highest_filled_orbital": {"eV": -0.06, "percent_on_the_guest": 0}, "lowest_empty_orbital": {"eV": 5.42, "percent_on_the_guest": 0}}}}}, "structure": {"host": {"relaxed_in": "r²SCAN", "relaxed_by": "our DFT code", "cell": {"a": 4.759, "c": 3.201}, "sites": [["Sn", "2a", 0, 0, 0], ["O", "4f", 0.3059, 0.3059, 0]], "starting_structure": "a measured one from the Crystallography Open Database"}, "defect_in_r²SCAN": {"supercell_vectors_Å": [[9.519, 0.0, 0.0], [0.0, 9.519, 0.0], [0.0, 0.0, 9.603]], "the_16_nearest_atoms_from_the_guest_by_charge_Å": {"0": [["O", -0.86, 0.85, -1.77], ["O", -0.83, 0.83, 1.85], ["O", 1.73, 1.35, 0.08], ["O", -1.35, -1.73, 0.08], ["O", 1.1, -1.1, -1.63], ["O", 1.13, -1.13, 1.82], ["Sn", 0.17, -0.17, -3.16], ["O", -1.27, 3.09, 0.05], ["O", -3.09, 1.27, 0.05], ["Sn", 0.09, -0.09, 3.34], ["Sn", -2.26, 2.26, -1.58], ["Sn", -2.25, 2.25, 1.68], ["Sn", 2.57, 2.23, -1.54], ["Sn", -2.23, -2.57, -1.54], ["O", 1.63, 1.3, -3.14], ["O", -1.3, -1.63, -3.14]], "-1": [["O", 1.56, 1.55, 0.0], ["O", -1.55, -1.56, 0.0], ["O", -0.98, 0.97, 1.76], ["O", -0.98, 0.97, -1.76], ["O", 0.98, -0.98, 1.76], ["O", 0.98, -0.98, -1.76], ["Sn", 0.0, -0.01, 3.22], ["Sn", 0.0, 0.0, -3.22], ["O", -1.44, 3.28, 0.0], ["O", -3.29, 1.44, 0.0], ["O", 1.45, -3.3, 0.0], ["O", 3.3, -1.45, 0.0], ["Sn", -2.39, 2.39, 1.62], ["Sn", -2.39, 2.39, -1.62], ["Sn", 2.39, -2.4, 1.62], ["Sn", 2.39, -2.4, -1.62]]}}}, "notes": {"on all the methods": ["Charges from +1 to −1 were calculated, in a supercell of 72 atoms whose images lie 9.5 Å apart. There, at one mean-value k-point, away from Γ, VASP relaxed 29 defect structures with PBEsol, and then, with r²SCAN, the best at each charge that the defect held. A relaxation stops, often at its first step in the second functional, once it is predicted to gain under 4 meV more in the first or 8 meV in the second (16 after its first step), and that gain is counted. One that runs out of steps may have up to 50 meV left. The size correction (after Kumagai and Oba) uses a static permittivity of 9.6 to 12.0 by axis. Of the structures in PBEsol, 16 began from random distortions, at charges of +1 and −1, and twelve of these came to no usable end. Where PBEsol left other forms near the best there, the lowest few were relaxed in r²SCAN too. Last, one in PBEsol began from the best structure of a nearby charge. That stage found no clearly lower state that is counted.", "The 4f electrons of Gd are held in the core, so any band edge, level or trapping that they would bring is left out.", "Only the nearest neighbours are listed, so longer bonds may be left out.", "Every value leaves out spin–orbit coupling, which in r²SCAN hardly changes the host's gap.", "The host was relaxed with its symmetry kept. On a coarser k-mesh that both codes took, VASP's gap with the supercell's PAW files differs from our DFT code's in HSE06 by −0.016 eV (−0.5%), and in DD-RSH-CAM by −0.038 eV (−0.9%).", "DD-RSH-CAM's share of exact exchange comes from the electronic permittivity in r²SCAN, and wasn't made self-consistent. Fitted to the screening in the random-phase approximation on r²SCAN's bands, its inverse range is 1.46 Å⁻¹.", "The search can still miss a lower structure. In 91 settled defects of a random sample, twelve further random starting structures at each charge that they held lowered the least energy at some Fermi level by over 0.1 eV in 11, in r²SCAN's first supercell. The median of those falls was 0.4 eV (17% of the gap), and the largest 1.9 eV. Counting unstable charges too, 27 of 424 states fell by over 0.1 eV. This record's values include no such further random structures.", "To scale any error here, 0.1 eV is 3.5% of this crystal's gap in HSE06. The tests and other runs of ours that the methods' notes cite mostly used earlier builds of the programs."], "on r²SCAN": ["Aligned by the mean electrostatic potential, HSE06's valence-band top lies 0.92 eV below r²SCAN's, and its conduction-band bottom 0.13 eV above r²SCAN's, whose gap is 1.80 eV with the supercell's settings. Unless it is said below, a deep level stays put while those edges move, so its depth changes by that edge's shift.", "With r²SCAN, VASP also relaxed the states that are stable or nearly so in a larger supercell, of 144 atoms whose images lie 13.5 Å apart, and corrected them likewise. That changed their energies by −0.12 eV at +1, −0.04 eV at 0 with the hole trapped and −0.01 eV at −1. The results include those changes, while the structures and the relaxation that follows a capture are the first cell's. Any other charge takes the change of the nearest one that was repeated without a trapped carrier. Counting from the valence-band top, the first cell alone gave (0/−1) at 0.85 eV.", "At the level (0/−1) the hole is localised on a single O (one with 1 Gd and 2 Sn neighbours). Its energy is taken from the orbital that it empties, in the distorted cell with that orbital filled, since r²SCAN would spread it out, and moves with the valence-band top from r²SCAN to HSE06. It isn't known whether the defect can turn positive, since no starting structure put a second hole into the first one's distortion.", "At a charge of −1, it has 6 O at 2.20 to 2.24 Å, where Sn had 6 O at 2.06 Å. At a charge of 0 the defect has the localised hole. 79% of its orbital is on one O. The O's 2 bonds to Sn, of 2.01 Å, lengthen by 0.10 Å, and its bond to Gd, of 2.24 Å, lengthens by 0.18 Å.", "At a charge of +1 it or the atoms near it can rearrange, but the best such structure that was found misses being stable by 0.17 eV where it comes nearest: it has 6 O at 2.12 to 2.42 Å, where Sn had 6 O at 2.06 Å, and lies 0.5 Å off the site, and one O atom has moved 1.1 Å off its site, and two O have formed a bond of 1.50 Å.", "At a charge of 0 the defect can capture an electron from the conduction-band bottom, which frees 1.97 eV. The atoms then move, by 3.5 amu^½ Å in mass-weighted distance, and give 1.06 eV to phonons, so the emission peaks at 0.90 eV. Of that relaxation, 0.31 eV is the correction for the cell's size, mostly for the ions' polarisation beyond it. The motion and its forces are only those within the cell. By the forces that set off that motion, the phonons' mean energy is 49 meV, and so the Huang–Rhys factor is 22. That makes the band 0.54 eV wide at half its height in the cold, and 0.63 eV at 300 K. The two states' parabolas cross 0.19 eV up, which is the classical barrier to capture without light. Any error in HSE06's gap passes into these energies. Stiff modes rule the phonons' mean energy, so the Huang–Rhys factor is a lower bound. This isn't the light of a transition within Gd's own d or f shells, which wasn't calculated. In our tests of an earlier version of this method in GaN, emission peaks were 0.15 to 0.9 eV too low, or 4 to 26% of its gap.", "By this method a hole also traps itself in the perfect crystal, by 0.19 eV, so no more than the rest of its depth binds it to the defect.", "O₂ is taken as no richer than at 1000 K and 1 bar, and all else is at 0 K.", "HSE06 often makes so wide a gap too narrow, by a few tenths of an eV or, in the widest, by over 2 eV, so levels may lie further from one edge or both than is given, and one just inside the true gap may be missed. The edges' error also passes into the formation energies of charged states, and of those with a shallow or localised carrier.", "The chemical potentials rest on energies at 0 K in r²SCAN, by our DFT code, of the elements, the host and any competing phases, each relaxed within its symmetry and searched for lower magnetic states in small cells. Those phases were picked from lists of known and predicted crystals by earlier calculations and learned potentials' estimates, so one may have been missed. Unmeasured cells that seem to be only the host with a little of the guest weren't counted.", "In our DFT code's runs too the 4f electrons of Gd were held in the core, which can put a potential that is counted from the metal some tenths of an eV off."], "on HSE06": ["Our DFT code then relaxed the perfect cell and three of the defect's structures in HSE06, on the same lattice. The perfect cell's atoms hardly moved. The valence-band top and the gap of 2.86 eV are HSE06's by our DFT code for the crystal's own cell, whose atoms were relaxed likewise, but on a k-mesh and with its symmetry kept. That widened the gap by 0.01 eV.", "At each structure's end our DFT code searched for a lower electronic state, with the net spin free. The atoms were held in that search, so it can miss a state that is lower only once they have moved. For the states that count it found none more than 0.03 eV lower.", "With r²SCAN, VASP also relaxed the states that are stable or nearly so in a larger supercell, of 144 atoms whose images lie 13.5 Å apart, and corrected them likewise. That changed their energies by −0.12 eV at +1, −0.04 eV at 0 and −0.01 eV at −1. HSE06 wasn't run in that cell, and its energies at those charges are given the same changes. Any other charge takes the change of the nearest one that was repeated without a trapped carrier. Where its own hole is spread and not trapped, that state takes the change of the one without it.", "As the Fermi level rises through the gap, the defect's charge goes from +1 to 0, then −1. (+1/0) lies 0.25 eV above the valence-band top and 2.61 eV below the conduction-band bottom. (0/−1) lies 0.53 eV above the valence-band top and 2.34 eV below the conduction-band bottom.", "Counting from the valence-band top, the study from r²SCAN's energies, in HSE06's gap of 2.85 eV on r²SCAN's structure, has (0/−1) at 0.89 eV. That study's energy at a charge of 0 isn't plain r²SCAN's, whose self-interaction tends to spread a carrier. The trapped hole's energy is taken from its orbital, as calculated in the same structure without that carrier.", "At a charge of −1, it has 6 O at 2.22 to 2.25 Å, where Sn had 6 O at 2.06 Å. At a charge of 0, with one unpaired electron and 82% of the atoms' spin on one O, it has 6 O at 2.15 to 2.42 Å, where Sn had 6 O at 2.06 Å. At a charge of +1, it has 6 O at 2.12 to 2.42 Å, where Sn had 6 O at 2.06 Å, and lies 0.5 Å off the site, and one O atom has moved 1.1 Å off its site, and two O have formed a bond of 1.48 Å.", "The defect's own relaxation in HSE06 gained 0.05 eV at +1, 0.03 eV at 0 and 0.01 eV at −1. With self-interaction taken out, the study in r²SCAN traps a hole 0.89 eV from the valence-band top, at a charge of 0. Methods can differ by half an eV or more on such a carrier, even on one structure.", "At a charge of 0 the defect can capture an electron from the conduction-band bottom, which frees 2.34 eV. The atoms then move, by 3.8 amu^½ Å in mass-weighted distance, and give 1.23 eV to phonons, so the emission peaks at 1.11 eV. Of that relaxation, 0.31 eV is the correction for the cell's size, mostly for the ions' polarisation beyond it. The motion and its forces are only those within the cell. By the forces that set off that motion, the phonons' mean energy is 47 meV, and so the Huang–Rhys factor is 26. That makes the band 0.56 eV wide at half its height in the cold, and 0.67 eV at 300 K. The two states' parabolas cross 0.25 eV up, which is the classical barrier to capture without light. Any error in HSE06's gap passes into these energies. Stiff modes rule the phonons' mean energy, so the Huang–Rhys factor is a lower bound. This isn't the light of a transition within Gd's own d or f shells, which wasn't calculated. This hybrid's light, as it's calculated here, wasn't checked against measurement.", "No starting structure put a second hole into the first one's distortion, so a state with two may lie lower than any here, which would deepen its level or add one.", "In the study in r²SCAN, the last hole at a charge of +1 is bound hardly more deeply, if at all, than one that traps itself in the perfect crystal, which gains 0.19 eV with its self-interaction avoided. So it may belong or pass to the host, and that charge may not be stable. HSE06 often makes so wide a gap too narrow, by a few tenths of an eV or, in the widest, by over 2 eV, so levels may lie further from one edge or both than is given, and one just inside the true gap may be missed.", "The search can miss holes that are trapped on separate anions, and the hybrid was given a further start for them only where its notes say so, on one choice of atoms. So a state with several holes may lie lower than any here, by some tenths of an eV or more, which would move or add levels on the valence band's side.", "This Gd has no valence electron left to give once the defect's charge is −1, so at +1 the further holes are on the host's atoms."], "on DD-RSH-CAM": ["Our DFT code then relaxed the perfect cell and four of the defect's structures in DD-RSH-CAM, on the same lattice. The perfect cell's atoms moved by up to 0.01 Å, which gained 0.02 eV, and the defect's structures were given the same moves beforehand. The valence-band top and the gap of 4.14 eV are DD-RSH-CAM's by our DFT code for the crystal's own cell, whose atoms were relaxed likewise, but on a k-mesh and with its symmetry kept. That widened the gap by 0.02 eV. DD-RSH-CAM's share of exact exchange falls from 100% at short range to 24% at long range, which is the inverse of the crystal's electronic permittivity, and is half way between at 0.3 Å.", "At each structure's end our DFT code searched for a lower electronic state, with the net spin free. The atoms were held in that search, so it can miss a state that is lower only once they have moved. For the states that count it found none more than 0.03 eV lower.", "At a charge of +1 the defect was also relaxed from this hybrid's state at a charge of 0, with a further hole put on another O nearby, which gave the state that counts, whose gain on relaxing is from there. It takes the larger supercell's change at 0, whatever is said of its own charge.", "With r²SCAN, VASP also relaxed the states that are stable or nearly so in a larger supercell, of 144 atoms whose images lie 13.5 Å apart, and corrected them likewise. That changed their energies by −0.12 eV at +1, −0.04 eV at 0 and −0.01 eV at −1. DD-RSH-CAM wasn't run in that cell, and its energies at those charges are given the same changes. Any other charge takes the change of the nearest one that was repeated without a trapped carrier. Where its own hole is spread and not trapped, that state takes the change of the one without it.", "As the Fermi level rises through the gap, the defect's charge goes from +1 to 0, then −1. (+1/0) lies 1.50 eV above the valence-band top and 2.64 eV below the conduction-band bottom. (0/−1) lies 1.78 eV above the valence-band top and 2.36 eV below the conduction-band bottom.", "Counting from the valence-band top, the study from r²SCAN's energies, in HSE06's gap of 2.9 eV, has (0/−1) at 0.89 eV. That puts (0/−1) 1.97 eV below HSE06's conduction-band bottom. That study's energy at a charge of 0 isn't plain r²SCAN's, whose self-interaction tends to spread a carrier. The trapped hole's energy is taken from its orbital, as calculated in the same structure without that carrier.", "At a charge of −1, it has 6 O at 2.23 to 2.26 Å, where Sn had 6 O at 2.06 Å. At a charge of 0, with one unpaired electron and 89% of the atoms' spin on one O, it has 6 O at 2.16 to 2.44 Å, where Sn had 6 O at 2.06 Å. At a charge of +1, with two unpaired electrons and 89% of the atoms' spin on two O, it has 6 O at 2.13 to 2.45 Å, where Sn had 6 O at 2.06 Å, and lies 0.4 Å off the site.", "The defect's own relaxation in DD-RSH-CAM gained 0.82 eV at +1, 0.09 eV at 0 and 0.04 eV at −1. With self-interaction taken out, the study in r²SCAN traps a hole 0.89 eV from the valence-band top, at a charge of 0. Methods can differ by half an eV or more on such a carrier, even on one structure.", "At a charge of 0 the defect can capture an electron from the conduction-band bottom, which frees 2.36 eV. The atoms then move, by 3.9 amu^½ Å in mass-weighted distance, and give 1.36 eV to phonons, so the emission peaks at 1.00 eV. Of that relaxation, 0.30 eV is the correction for the cell's size, mostly for the ions' polarisation beyond it. The motion and its forces are only those within the cell. By the forces that set off that motion, the phonons' mean energy is 46 meV, and so the Huang–Rhys factor is 29. That makes the band 0.59 eV wide at half its height in the cold, and 0.70 eV at 300 K. The two states' parabolas cross 0.19 eV up, which is the classical barrier to capture without light. Any error in DD-RSH-CAM's gap passes into these energies. Stiff modes rule the phonons' mean energy, so the Huang–Rhys factor is a lower bound. This isn't the light of a transition within Gd's own d or f shells, which wasn't calculated. This hybrid's light, as it's calculated here, wasn't checked against measurement.", "In the study in r²SCAN, the last hole at a charge of +1 is bound hardly more deeply, if at all, than one that traps itself in the perfect crystal, which gains 0.19 eV with its self-interaction avoided. So it may belong or pass to the host, and that charge may not be stable. In our tests on oxides of Zn, Cd or main-group metals, DD-RSH-CAM's gap was usually wider than the measured one, in nine of them by 0.7 eV on average. So this gap may be too wide, and levels may lie nearer one edge or both than is given.", "The search can miss holes that are trapped on separate anions, and the hybrid was given a further start for them only where its notes say so, on one choice of atoms. So a state with several holes may lie lower than any here, by some tenths of an eV or more, which would move or add levels on the valence band's side.", "A further hole began with its spin parallel to the others. "]}, "run_times": ["HSE06 single point, with a search for lower states, in our DFT code (72 atoms): 282 s on 8 vCPUs (AMD EPYC).", "HSE06 relaxation, with a search for lower states, in our DFT code, 4 runs (72 atoms): 135 to 1,087 s each on 8 vCPUs (AMD EPYC).", "HSE06 band edges of the host in our DFT code (6 atoms): 7 s on 16 vCPUs (AMD EPYC).", "HSE06 relaxation of the host's own cell in our DFT code (6 atoms): 16 s on 8 vCPUs (AMD EPYC).", "HSE06 band edges of the host in our DFT code (6 atoms): 15 s on 8 vCPUs (AMD EPYC).", "DD-RSH-CAM single point, with a search for lower states, in our DFT code (72 atoms): 334 s on 8 vCPUs (AMD EPYC).", "DD-RSH-CAM relaxation, with a search for lower states, in our DFT code, 5 runs (72 atoms): 217 to 2,878 s each on 8 vCPUs (AMD EPYC).", "DD-RSH-CAM band edges of the host in our DFT code (6 atoms): 11 s on 16 vCPUs (AMD EPYC).", "DD-RSH-CAM relaxation of the host's own cell in our DFT code (6 atoms): 16 s on 8 vCPUs (AMD EPYC).", "DD-RSH-CAM band edges of the host in our DFT code (6 atoms): 15 s on 8 vCPUs (AMD EPYC).", "HSE06 single point, with a search for lower states, in our DFT code (72 atoms): 12 s on one H200.", "DD-RSH-CAM single point, with a search for lower states, in our DFT code (72 atoms): 19 s on one H200.", "HSE06 single point of a reference in our DFT code, 2 runs (2 atoms): 22 to 27 s each on 8 vCPUs (AMD EPYC).", "r²SCAN single point, with a search for lower states, in our DFT code, 3 runs (72 atoms): 32 to 55 s each on 8 vCPUs (AMD EPYC, Intel Xeon).", "r²SCAN single point of a reference in our DFT code, 2 runs (2 atoms): 3 to 6 s each on 8 vCPUs (AMD EPYC)."]}